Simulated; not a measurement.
{"step": "Ir(acac)(CO)2* → Ir(CH3C(O)CC(CH3)O)(CO)2* + H*", "covered_by": "acac*, 4 in the cell, or 2.5 a nm²", "abbreviations": {"acac": "acetylacetonate, C5H7O2"}, "face": "Ir(111)", "about": "Part of a network of reactions for the thermal atomic layer deposition of Ir on itself. The slab was cut from the crystal at rev-vdW-DF2's lattice (a = 3.859 Å), and is 11.1 Å thick, with its lowest 67% of atoms held. In rev-vdW-DF2's tests of this slab with Cl, CO and an adatom, a finer k-mesh than the energies' moved an energy of adsorption by up to 0.02 eV (1.0%), a wider cell (where the site was the same) by 0.05 eV (2.3%), and more held layers by 0.06 eV (2.9%), where the percentages are of those energies' mean size.", "method": "Plane-wave PAW DFT in our DFT code. rev-vdW-DF2 made the structures and vibrations, from starts that learned potentials proposed, and r²SCAN+rVV10, optB88-vdW and RPBE are single points on those structures. optB88-vdW is close kin to rev-vdW-DF2, so their agreement shows little. RPBE has no dispersion, so it binds large fragments too weakly, to the slab and to each other. A star marks what is adsorbed. Energies are electronic, with no zero-point energy unless they say so. PET-MAD ran with D3 dispersion. The slab is Ir150, with its lowest 100 atoms held, in a cell of 1.61 nm² by 30 Å, with a dipole correction. Its k-mesh is 2×2 shifted for structures and 3×3 shifted for energies, which are extrapolated from a Gaussian smearing of 0.2 eV. Each energy had a search for lower electronic states. rev-vdW-DF2's also tested for a magnet, and the other methods have spin only where it found one. In a bond or a structure the slab's atoms are marked (s) and the layer's (l), and z is from the slab's highest atom under the layer alone. Atoms count as bonded within 1.22 times the sum of their covalent radii plus 0.1 Å, and hollows of different stacking aren't told apart. Wavenumbers are with the slab held still, so by the reduced mass the stretch of a bond to one of its atoms is too low, by up to about half where that atom is much the lighter. The layer is held still too, so the stretch of a heavy atom's bond to one of its light atoms can be several times too low. The layer's copies are spectators, and whatever the equation names is added to them. Every structure has that same count, which stay whole on the slab but are arranged anew, and its energy is taken against the layer alone, as its own search arranged it, which needn't be the lowest way. What is added can squeeze the spectators into the rest of a small cell, which can cost more than on a wide face at this coverage. Only a metal atom that is added, bare or in a complex, may bond to spectators, and not if one of its ligands is their like. Any other bond to one counts as another species, and so as another step. Whether such a layer would form, or last at a process's temperature, isn't tested here. Each reactant and product is at its lowest found, in a cell of its own with the whole layer. But Ir(acac)(CO)2* was sought by landing the free molecule, so a lower form may lie behind a barrier. A path may pass through such a form, and the values still count from the given one.", "the_layer_alone_in_rev-vdW-DF2": {"copies_by_their_bonds": {"C to 1 Ir (×2); O to 1 Ir (×2)": 3, "C to 1 Ir; O to 1 Ir (×2)": 1}}, "search": "The learned potential PET-MAD began 18 scans and 40 guesses with the bonds half made, tried tops in 64 further arrangements of the spectators, and refined the lowest. DFT tried 2 of its lowest paths, and a lower one may exist. Moves between sites, of the spectators too, are taken to be faster than the step.", "known_errors": ["Against 15 barriers of small molecules on Ru, Rh, Ir and NiAl, derived from measurements (three are those of functionals that match molecular beams, one of them RPBE), the mean absolute error was 0.41 eV (46% of the mean size) in rev-vdW-DF2, 0.50 (55%) in r²SCAN+rVV10, 0.35 (39%) in optB88-vdW and 0.16 (18%) in RPBE. On average rev-vdW-DF2 put the 7 from the gas 0.56 eV (77%) too low, the 5 splittings on the surface 0.29 eV (31%) too low and the 3 recombinations 0.28 eV (22%) too high. In rev-vdW-DF2, 29 differences between them of over 0.2 eV (0.87 on average) were 58% off, and 86% had the right sign. So rev-vdW-DF2 missed our pass mark (0.2 eV and 25%, with differences under 50% off and 85% right in sign). RPBE met it. Trends between faces are barely tested. No measured case had a halogen, a precursor or a large ligand, or was on Mo or a silicide.", "In all 26 whole reactions that were checked against tabulated enthalpies (of metal halides, carbonyls and RuO₄), all four methods put the way from the gaseous precursor to the film too far uphill, by a mean 1.6 to 1.9 eV a molecule (47% to 57% of the mean size). Their spread doesn't show this error, and how it's shared among the steps is unknown.", "That check is of clean faces. Among spectators only two values were checked, water's binding among O on Ru and CO's barrier to burning among O on Rh (with 0.44 of a layer, against the measured 0.5), and the mean absolute error was 0.18 eV (20% of the mean size) in rev-vdW-DF2, 0.33 (37%) in r²SCAN+rVV10, 0.18 (21%) in optB88-vdW and 0.27 (30%) in RPBE. These are too few for a pass.", "A lower arrangement may exist. A fragment that is no step's reactant has seldom had such a start.", "Of 161 random states and tops on covered faces, a search twice as long from another seed found one lower by over 0.1 eV for 29 (18%), by 1.12 eV at most, and only a higher one for 25. It found one for 1 of the 2 that had none.", "In 14 random cases with no spin in the narrower cells, VASP's r²SCAN+rVV10 gave the saddles' heights over their two ends within 0.008 eV of this program's on average (1.0% of their mean size), and 0.04 eV at worst."], "outcome": "The top is a saddle that was converged on DFT's forces, with a negative curvature along its mode. DFT relaxations from its two sides gave the structures before and after it. Those could stop at 0.05 eV/Å, so either may be a shelf and no true minimum.", "top_above_the_reactants_eV": {"covered": {"rev-vdW-DF2": 0.83, "r²SCAN+rVV10": 0.68, "optB88-vdW": 1.09, "RPBE": 2.23, "range": "1.55 eV, 128% of their mean size (0.41 eV without RPBE)"}, "clean": {"rev-vdW-DF2": 1.02, "r²SCAN+rVV10": 0.99, "optB88-vdW": 1.22, "RPBE": 1.53}}, "top_above_the_free_molecule_eV": {"covered": {"rev-vdW-DF2": -0.65, "r²SCAN+rVV10": -1.4, "optB88-vdW": -0.59, "RPBE": 3.72, "range": "5.12 eV, 322% of their mean size (0.81 eV without RPBE)", "signs": "differ, but only by RPBE's"}, "clean": {"rev-vdW-DF2": -1.97, "r²SCAN+rVV10": -2.58, "optB88-vdW": -1.78, "RPBE": 0.57}}, "rise_of_the_top_from_the_clean_face_eV": {"rev-vdW-DF2": 1.32, "r²SCAN+rVV10": 1.17, "optB88-vdW": 1.18, "RPBE": 3.15, "range": "1.98 eV, 116% of their mean size (0.15 eV without RPBE)", "signs": "agree"}, "entrance": {"about": "A rough estimate of what it costs to get through the layer. PET-MAD pressed the molecule through the layer onto the slab and lifted it off in several ways, and DFT relaxed only the highest point of the lowest one or two, with the height of its centre held and springs that keep its bonds from stretching far, which can raise it. A point whose layer then moved by over 0.8 Å is passed over, so the easiest way in may be lower. It lay 2.8 Å from the slab. That is no saddle, it includes any rearranging of the layer, and the factor has no entropy. In rev-vdW-DF2 it takes 1.0 eV/Å to hold it there, so it's on a steep slope, and the top lies elsewhere. The layer moved by up to 0.5 Å in that relaxation, so a point further in may lie higher.", "above_the_free_molecule_eV": {"rev-vdW-DF2": 0.91, "r²SCAN+rVV10": 0.47, "optB88-vdW": 0.76, "RPBE": 4.06, "range": "3.59 eV, 232% of their mean size (0.44 eV without RPBE)", "signs": "agree"}, "°C": [200, 300, 400], "log10_Boltzmann_factor": {"rev-vdW-DF2": [-9.7, -8.0, -6.8], "r²SCAN+rVV10": [-5.0, -4.1, -3.5], "optB88-vdW": [-8.1, -6.7, -5.7], "RPBE": [-43.2, -35.7, -30.4], "range": [38.2, 31.6, 26.9], "range_without_RPBE": [4.7, 3.9, 3.3]}}, "rates": {"about": "By transition-state theory, at kT/h over the highest in free energy of the top and the two sides, with no tunnelling, diffusion or count of equivalent paths. Where two fragments meet, a constant is per site, and is to be multiplied by both coverages. The adsorbate's atoms vibrate harmonically on a rigid slab, with imaginary modes and those under 50 cm⁻¹ raised to that, which understates the entropy of what is loosely bound. They leave out the layer's own vibrations and the entropy of its arrangements. The products apart have no energy here, so no rise to them is counted.", "°C": [200, 300, 400], "forward": {"rev-vdW-DF2_zero_point_change_to_the_top_eV": -0.16, "rev-vdW-DF2_prefactor_over_the_top_at_300_°C_per_s": "5.6e+11", "log10_rate_constant_per_s": {"rev-vdW-DF2": [4.6, 5.9, 6.8], "r²SCAN+rVV10": [6.2, 7.2, 7.9], "optB88-vdW": [1.8, 3.6, 4.8], "RPBE": [-10.3, -6.5, -3.7], "range": [16.5, 13.7, 11.6], "range_without_RPBE": [4.4, 3.6, 3.1]}}, "from_the_gas": {"about": "Of an ideal gas that is trapped at every collision, and then either leaves or takes this step, on 15 sites a nm². It assumes a free way to where the path begins, which may be a ready hole in the layer, so the real chance may be orders of magnitude lower, as by the entrance's factor.", "collisions_per_site_and_s_at_10_Pa": [4300.0, 3900.0, 3600.0], "log10_chance_per_collision_if_the_way_in_is_free": {"rev-vdW-DF2": [-0.4, -1.5, -2.4], "r²SCAN+rVV10": [0.0, 0.0, 0.0], "optB88-vdW": [-0.8, -2.0, -2.8], "RPBE": [-46.6, -39.9, -35.1], "range": [46.6, 39.9, 35.1], "range_without_RPBE": [0.8, 2.0, 2.8]}}}, "in_rev-vdW-DF2": {"apart": {"Ir(acac)(CO)2*": "Ir to 3 Ir; C to 1 Ir (×2)"}, "along_the_path": {"before": {"eV_against_the_top_on_the_structures_mesh": -0.19, "parting_C8–H9_Å": 1.15, "bonded": "Ir to 3 Ir; C to 1 Ir (×3)"}, "top": {"eV_against_the_top_on_the_structures_mesh": 0.0, "parting_C8–H9_Å": 1.48, "bonded": "Ir to 3 Ir; C to 1 Ir (×2); C to 2 Ir; H to 1 Ir"}, "after": {"eV_against_the_top_on_the_structures_mesh": -0.56, "parting_C8–H9_Å": 2.71, "bonded": "Ir to 3 Ir; C to 1 Ir (×2); C to 2 Ir; H to 2 Ir"}}, "at_the_top": {"bonds_to_the_slab_Å": {"Ir1–Ir(s)": [2.53, 2.74, 2.74], "C6–Ir(s)": [2.19], "C8–Ir(s)": [2.12, 2.18], "H9–Ir(s)": [1.65], "C16–Ir(s)": [1.95]}, "own_bonds_Å": {"C2–C6": 1.53, "Ir1–O7": 2.06, "C6–O7": 1.36, "C6–C8": 1.53, "C8–C10": 1.49, "C10–C11": 1.49, "Ir1–O15": 2.34, "C10–O15": 1.25, "Ir1–C16": 2.06, "C16–O17": 1.19, "Ir1–C18": 1.84, "C18–O19": 1.17}, "bader_charge_e": -0.59, "bader_charges_e": {"Ir1": 0.74, "C2": 0.0, "C6": 0.51, "O7": -1.0, "C8": -0.22, "C10": 0.88, "C11": -0.0, "O15": -1.07, "C16": 0.77, "O17": -1.12, "C18": 0.92, "O19": -1.15}, "work_function_eV": {"the_layer_alone": 3.68, "with_it": 3.69}, "wavenumbers_cm-1": "695i 78 91 100 103 111 138 148 150 174 191 212 223 239 268 285 291 306 354 411 449 459 470 489 496 523 543 548 568 618 663 675 818 873 930 969 1001 1017 1095 1136 1198 1328 1337 1390 1405 1412 1428 1523 1743 1917 2013 2882 2928 2961 2985 3080 3097", "to_the_nearest_spectators_Å": ["H13–H(l) 2.02", "H3–O(l) 2.11", "O17–H(l) 2.29"], "structure_Å": "Ir1 0.00 0.00 2.13; C2 -4.08 -0.71 2.86; H3 -4.23 -1.77 3.06; H4 -4.01 -0.16 3.82; H5 -4.96 -0.36 2.30; C6 -2.80 -0.44 2.06; O7 -1.72 -0.96 2.70; C8 -2.64 1.04 1.69; H9 -4.05 1.49 1.65; C10 -2.20 1.86 2.85; C11 -3.07 2.93 3.42; H12 -3.82 2.46 4.08; H13 -3.60 3.46 2.62; H14 -2.47 3.63 4.02; O15 -1.14 1.57 3.45; C16 1.49 1.42 2.16; O17 1.93 1.93 3.15; C18 1.00 -1.17 3.15; O19 1.64 -1.97 3.71; Ir(s) -1.29 1.27 0.08; Ir(s) 0.15 -1.09 -0.14; Ir(s) 1.50 1.27 0.22; Ir(s) -2.67 -1.06 -0.04; Ir(s) -3.98 1.38 0.00; H(l) -4.25 5.30 3.14; O(l) -3.58 -3.52 2.08; H(l) 4.13 2.01 2.52"}}, "notes": ["In RPBE the reactant lies above the free molecule at this structure, so barriers and rates from that state mean little there."], "run_times": ["a search for a fragment's layers with the learned potential PET-MAD (276 atoms): 7,503 s on 16 vCPUs (AMD EPYC).", "anneals by molecular dynamics, and relaxations with a learned potential, and not DFT (206 atoms): 128 s on one shared H100.", "relaxations with a learned potential, and not DFT (206 atoms): 2 s on one shared H100.", "rev-vdW-DF2 relaxation of a slab in our DFT code, 4 runs (206 atoms): 404 to 790 s each on 16 vCPUs (AMD EPYC, Intel Xeon).", "rev-vdW-DF2 single point on a slab in our DFT code, with a search for lower electronic states, 3 runs (206 to 225 atoms): 958 to 1,699 s each on 32 vCPUs (AMD EPYC, Intel Xeon).", "a search for a fragment's poses with the learned potential PET-MAD (169 atoms): 3,458 s on 16 vCPUs (AMD EPYC).", "a search for a step's saddles with the learned potential PET-MAD, 2 runs (169 to 225 atoms): 1,026 to 5,893 s each on 16 vCPUs (AMD EPYC).", "a search for a fragment's poses among spectators with the learned potential PET-MAD (225 atoms): 4,028 s on 16 vCPUs (Intel Xeon).", "rev-vdW-DF2 search for a saddle and its ends in our DFT code, with the learned potential PET-MAD choosing the steps (225 atoms): 3,251 s on 16 vCPUs (AMD EPYC).", "r²SCAN+rVV10 single point on a slab in our DFT code, with a search for lower electronic states, 2 runs (206 to 225 atoms): 624 to 1,481 s each on 32 vCPUs (AMD EPYC, Intel Xeon).", "optB88-vdW single point on a slab in our DFT code, with a search for lower electronic states, 2 runs (206 to 225 atoms): 218 to 234 s each on 32 vCPUs (AMD EPYC).", "RPBE single point on a slab in our DFT code, with a search for lower electronic states, 2 runs (206 to 225 atoms): 136 to 182 s each on 32 vCPUs (AMD EPYC, Intel Xeon).", "rev-vdW-DF2 single point on a slab in our DFT code, with a search for lower electronic states (206 atoms): 206 s on 16 vCPUs (Intel Xeon).", "rev-vdW-DF2 force constants of an adsorbate by finite differences in our DFT code, 4 runs (225 atoms): 1,594 to 2,492 s each on 16 vCPUs (AMD EPYC)."]}